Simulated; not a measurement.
{"formula": "TiTa3C2As2", "space_group": "P3m1", "property": "electric field gradients and quadrupole couplings", "method": {"name": "r²SCAN", "program": "dft", "known_error": "In our tests on 74 crystals, 83 quadrupole couplings of various elements lay typically 10% from the measured ones, and within 25% four times in five, though small ones can be far off."}, "notes": ["The gradients are for atoms at rest. Vzz is the tensor's principal value of largest size. A coupling is the size of eQVzz/h, for the isotope's tabulated quadrupole moment Q (Stone, IAEA, INDC(NDS)-0833, 2021). A site's number counts its element's sites in the structure's order.", "Spin–orbit coupling is left out, which can move the gradients at and beside Ta. In our tests it moved some heavy elements' by next to nothing, and Bi's in Bi₂Se₃ by over half."], "values": {"sites": {"Ti": {"Vzz_1e21_V_per_m2": 0.89, "asymmetry": 0.0, "isotope": "49Ti", "quadrupole_coupling_size_MHz": 5.31, "highest_NQR_line_MHz": 1.14}, "Ta1": {"Vzz_1e21_V_per_m2": -2.55, "asymmetry": 0.0, "isotope": "181Ta", "quadrupole_coupling_size_MHz": 195, "highest_NQR_line_MHz": 41.8}, "Ta2": {"Vzz_1e21_V_per_m2": 1.19, "asymmetry": 0.0, "isotope": "181Ta", "quadrupole_coupling_size_MHz": 91.4, "highest_NQR_line_MHz": 19.6}, "Ta3": {"Vzz_1e21_V_per_m2": 2.1, "asymmetry": 0.0, "isotope": "181Ta", "quadrupole_coupling_size_MHz": 161, "highest_NQR_line_MHz": 34.5}, "C1": {"Vzz_1e21_V_per_m2": 0.14, "asymmetry": 0.0}, "C2": {"Vzz_1e21_V_per_m2": 0.17, "asymmetry": 0.0}, "As1": {"Vzz_1e21_V_per_m2": -2.16, "asymmetry": 0.0, "Vzz_axis": "along c", "isotope": "75As", "quadrupole_coupling_size_MHz": 16.2, "highest_NQR_line_MHz": 8.12}, "As2": {"Vzz_1e21_V_per_m2": -4.52, "asymmetry": 0.0, "Vzz_axis": "along c", "isotope": "75As", "quadrupole_coupling_size_MHz": 34.0, "highest_NQR_line_MHz": 17.0}}}, "structure": {"cell": {"a": 3.304, "c": 11.793}, "sites": [["Ti", "1a", 0, 0, 0], ["Ta", "1a", 0, 0, 0.3074], ["Ta", "1b", "1/3", "2/3", 0.4993], ["Ta", "1b", "1/3", "2/3", 0.8121], ["C", "1c", "2/3", "1/3", 0.4035], ["C", "1c", "2/3", "1/3", 0.9081], ["As", "1a", 0, 0, 0.6558], ["As", "1b", "1/3", "2/3", 0.1524]], "relaxed_in": "r²SCAN", "starting_structure": "a calculated one from the Open Quantum Materials Database"}, "ground_state": {"method": "r²SCAN", "program": "dft", "energy_above_hull_meV_per_atom": 9, "magnetic_order": "none"}, "notes_on_the_results": {"notes": ["By Löwdin's projections, As1's p orbital along the axis of Vzz holds 1.29 electrons, and the two across it 1.23 each on average; As2's p orbital along the axis of Vzz holds 1.33 electrons, and the two across it 1.24 each on average. These counts move charge from anions to cations, so they compare only between sites with like neighbours, and to about 0.03 electron. In our tests an imbalance of under 0.2 electron followed the gradient poorly.", "At Ti, Ta1, Ta2, Ta3, C1 and C2, a coarser mesh of k-points may change the gradient by up to a quarter, or by 0.04 × 10²¹ V/m² where it is small."]}, "run_times": {"this_property": ["r²SCAN single point with electric field gradients, 2 runs (8 atoms): 17 s (2,166 k-points) and 24 s (4,116 k-points) on 16 vCPUs (AMD EPYC).", "r²SCAN single point (8 atoms, 972 k-points): 33 s on 4 vCPUs (AMD EPYC).", "Together these used 13 vCPU-minutes."]}}